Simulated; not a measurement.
{"material": "amorphous In₆₀Zn₃₃Al₇ oxide", "family": "amorphous oxide semiconductors", "design": {"base": "In", "second": "Al", "second_percent": 7, "third": "Zn", "third_percent": 33, "fourth": null, "fourth_percent": 0}, "nominal_atomic_percent": {"Al": 3.0, "In": 25.7, "O": 57.17, "Zn": 14.13}, "method": "One cell of this glass, which learned potentials quenched from the melt and DFT then relaxed. One cell's values scatter about the glass's. Springs kept the hot anions from pairing. So fast a quench leaves more disorder than a real glass has, and the composition may really crystallise or unmix. VASP then calculated the cells in r²SCAN+rVV10 at one k-point, without spin. A cell counts as relaxed if no force is over 0.15 eV/Å. A learned potential proposes how the ions follow a strain or a field, and directions in which it slides are pinned. That can leave one cell's modulus a fifth too high. The moduli are Voigt's averages, an upper bound. Neighbours are counted within 1.32 times the cation's usual distance to its three nearest anions, and their means are over the cations. The mean bond length averages each kind of bond's median. The formation energy is from the elements' crystals and molecules, whose runs had their own cutoff and k-meshes, with no correction. The electrons' responses are plain r²SCAN's. The spectrum is of independent electrons on a finer mesh, with the empty bands raised by HSE06's shift. Tauc's line is fitted where α is 30,000 to 200,000 per cm, and no gap is given where it ends well below the cells' lowest transitions. The index is at 633 nm, from ε∞ in a finite field, with that spectrum's dispersion.", "check_against_measurements": {"summary": "Against measurements on dense films and bulk glasses of oxides and oxynitrides, this method's mean error, and its root-mean-square error in a change, were: density 1% low and 5% (45 cases); Young's modulus 18% low and 21% (29 cases); index 1% high and 3% (34 cases); dielectric constant κ 3% low and 37% (76 cases); Tauc gap 13% low and 23% (31 cases, and 1 with no value). Over amorphous materials of all sorts, they were 1% high and 2% for 50 bond lengths, and 1% high and 13% for 53 coordination numbers. No formation energy or thermal conductivity was compared.", "properties": {"density": {"bar": "met", "least_change_taken_as_resolved": "12%"}, "Young's modulus": {"bar": "missed, with an error in a change of 21% (23% among films), against a bar of 11% and 64% for predicting no change", "least_change_taken_as_resolved": "26%"}, "refractive index": {"bar": "missed, with an error in a change of 4.1% among films, against a bar of 3.5% and 19% for predicting no change", "least_change_taken_as_resolved": "7%"}, "dielectric constant κ": {"bar": "missed, with an error in a change of 37% (45% among films), against a bar of 15% and 90% for predicting no change", "least_change_taken_as_resolved": "57%"}, "mean bond length": {"bar": "missed, with an error in a change of 2.7% among films, against a bar of 2% and 22% for predicting no change", "least_change_taken_as_resolved": "4%"}, "mean coordination number": {"bar": "missed, with an error in a change of 13% (15% among films), against a bar of 10% and 69% for predicting no change", "least_change_taken_as_resolved": "17%"}}}, "atoms_in_the_cell": {"Al": 3, "In": 25, "O": 56, "Zn": 14}, "density_g_per_cm3": 6.171, "youngs_modulus_gpa": 97.336, "mean_coordination": 4.976, "mean_bond_length_angstrom": 2.08, "formation_energy_ev_per_atom": -1.796, "bulk_modulus_gpa": 99.832, "shear_modulus_gpa": 36.387, "failures": [], "structure_from_the_learned_potential": {"cubic_cell_side_angstrom": 10.905, "positions_angstrom": {"Al": [[4.059, 9.716, 4.299], [2.886, 5.443, 4.746], [5.397, 9.206, 1.481]], "In": [[1.138, 10.846, 4.43], [8.809, 1.906, 5.02], [9.995, 5.794, 10.221], [8.563, 5.935, 2.579], [3.988, 0.827, 6.49], [8.569, 2.727, 0.6], [2.05, 8.04, 10.168], [1.812, 9.516, 7.439], [1.319, 5.878, 1.808], [8.661, 10.124, 2.411], [6.451, 4.596, 4.783], [9.743, 3.416, 8.13], [9.89, 8.386, 4.759], [4.846, 7.445, 7.212], [6.996, 10.179, 5.958], [0.057, 2.448, 2.286], [7.363, 7.696, 10.361], [6.144, 1.276, 3.149], [10.382, 5.149, 4.943], [4.643, 6.256, 1.875], [4.214, 4.351, 7.007], [2.7, 0.047, 1.275], [4.662, 10.245, 9.255], [6.748, 1.778, 8.223], [2.832, 3.287, 0.915]], "O": [[9.719, 3.732, 10.174], [10.67, 6.318, 3.166], [4.849, 8.696, 3.09], [9.441, 3.841, 2.259], [3.551, 8.499, 8.564], [5.699, 10.866, 7.461], [6.912, 2.64, 4.601], [1.8, 3.481, 2.748], [0.06, 5.272, 8.33], [4.191, 9.867, 0.4], [8.265, 1.273, 9.873], [5.119, 0.219, 4.656], [8.238, 8.137, 3.395], [1.464, 4.65, 5.45], [2.925, 6.137, 3.147], [7.676, 3.663, 8.037], [4.59, 4.401, 0.55], [7.908, 0.141, 4.141], [2.718, 10.352, 3.234], [1.342, 9.669, 0.334], [10.007, 3.335, 6.03], [1.3, 4.49, 0.214], [4.129, 4.144, 4.806], [5.931, 7.641, 0.97], [9.753, 1.0, 1.325], [0.887, 2.627, 8.108], [8.374, 5.444, 4.619], [6.597, 10.514, 1.714], [3.153, 6.71, 0.409], [9.051, 9.288, 0.489], [3.2, 6.423, 6.222], [3.113, 4.965, 8.615], [5.476, 1.31, 9.964], [10.67, 9.535, 3.157], [0.356, 7.107, 0.364], [10.722, 1.544, 4.157], [3.096, 9.747, 5.781], [0.874, 7.89, 8.353], [10.685, 6.941, 6.019], [5.904, 5.565, 6.569], [1.81, 1.611, 0.226], [0.257, 9.945, 6.042], [8.584, 6.755, 8.831], [4.092, 1.844, 2.153], [6.593, 9.469, 9.689], [6.833, 2.544, 1.633], [10.845, 10.739, 8.832], [2.397, 1.637, 5.312], [4.952, 2.511, 7.254], [2.874, 0.25, 8.307], [5.711, 8.509, 5.637], [8.713, 8.983, 6.524], [8.348, 6.162, 0.573], [5.755, 6.576, 9.028], [6.194, 5.934, 3.204], [8.285, 0.918, 6.839]], "Zn": [[7.154, 5.482, 8.153], [6.427, 7.744, 3.994], [10.82, 8.775, 1.294], [1.46, 4.167, 9.211], [4.271, 5.747, 9.967], [1.052, 2.781, 6.106], [9.805, 10.877, 10.433], [1.371, 1.117, 9.257], [1.397, 6.27, 7.193], [5.393, 2.599, 0.438], [9.712, 10.57, 7.318], [9.784, 7.609, 7.631], [3.244, 2.599, 3.829], [6.998, 0.12, 10.743]]}}, "structure_relaxed_by_dft": {"cubic_cell_side_angstrom": 10.862, "positions_angstrom": {"Al": [[4.1, 9.567, 4.357], [2.873, 5.451, 4.769], [5.374, 9.152, 1.447]], "In": [[1.152, 10.784, 4.405], [8.81, 1.909, 4.895], [9.979, 5.766, 10.174], [8.528, 5.874, 2.567], [3.967, 0.801, 6.466], [8.556, 2.714, 0.581], [2.034, 8.02, 10.159], [1.75, 9.511, 7.458], [1.308, 5.826, 1.845], [8.625, 10.081, 2.366], [6.425, 4.574, 4.787], [9.694, 3.365, 8.089], [9.856, 8.326, 4.709], [4.814, 7.451, 7.192], [6.957, 10.157, 5.873], [0.12, 2.403, 2.172], [7.394, 7.707, 10.344], [6.067, 1.267, 3.105], [10.355, 5.106, 4.947], [4.603, 6.313, 1.939], [4.224, 4.336, 7.014], [2.688, 0.037, 1.338], [4.638, 10.2, 9.227], [6.74, 1.753, 8.149], [2.855, 3.29, 0.939]], "O": [[9.709, 3.705, 10.128], [10.617, 6.296, 3.182], [4.821, 8.596, 3.041], [9.421, 3.782, 2.264], [3.51, 8.468, 8.56], [5.679, 10.783, 7.423], [6.905, 2.638, 4.489], [1.787, 3.561, 2.744], [0.053, 5.23, 8.276], [4.147, 9.831, 0.403], [8.236, 1.272, 9.771], [5.116, 0.181, 4.637], [8.212, 8.095, 3.351], [1.475, 4.623, 5.474], [2.89, 6.182, 3.194], [7.636, 3.667, 8.008], [4.586, 4.431, 0.583], [7.887, 0.144, 4.082], [2.742, 10.218, 3.263], [1.317, 9.681, 0.318], [9.996, 3.272, 5.992], [1.305, 4.469, 0.219], [4.126, 4.163, 4.802], [5.919, 7.594, 0.935], [9.681, 0.955, 1.274], [0.875, 2.582, 8.12], [8.351, 5.404, 4.624], [6.55, 10.461, 1.716], [3.133, 6.707, 0.458], [8.998, 9.194, 0.452], [3.18, 6.42, 6.244], [3.157, 4.898, 8.646], [5.424, 1.353, 9.88], [10.635, 9.49, 3.125], [0.365, 7.066, 0.39], [10.711, 1.507, 4.035], [3.067, 9.696, 5.811], [0.845, 7.856, 8.356], [10.655, 6.918, 5.994], [5.886, 5.586, 6.544], [1.699, 1.629, 0.375], [0.233, 9.903, 6.003], [8.563, 6.754, 8.808], [4.033, 1.833, 2.186], [6.556, 9.476, 9.714], [6.799, 2.443, 1.538], [10.819, 10.657, 8.762], [2.386, 1.62, 5.298], [4.989, 2.493, 7.13], [2.858, 0.279, 8.32], [5.572, 8.506, 5.539], [8.636, 8.937, 6.456], [8.32, 6.088, 0.561], [5.744, 6.607, 8.992], [6.195, 5.885, 3.182], [8.255, 0.948, 6.75]], "Zn": [[7.139, 5.497, 8.128], [6.431, 7.695, 3.974], [10.785, 8.727, 1.296], [1.466, 4.147, 9.178], [4.278, 5.805, 9.961], [1.087, 2.764, 6.144], [9.727, 10.783, 10.342], [1.346, 1.099, 9.318], [1.38, 6.269, 7.178], [5.414, 2.715, 0.311], [9.652, 10.551, 7.247], [9.745, 7.602, 7.594], [3.203, 2.647, 3.848], [6.934, 0.208, 10.735]]}}, "run_times": ["melt and quench on the learned potential PET-MAD-S 1.6 (with VASP's single points, to correct its pressure), 6 runs (98 to 103 atoms): 2,127 to 8,802 s each on 16 vCPUs (AMD EPYC, Intel Xeon).", "r²SCAN+rVV10 relaxation in VASP, 6 runs (98 to 103 atoms): 1,092 to 9,133 s each on 16 vCPUs (AMD EPYC).", "r²SCAN response to a field in VASP, 4 runs (98 to 103 atoms): 2,341 to 4,793 s each on 16 vCPUs (AMD EPYC, Intel Xeon).", "r²SCAN+rVV10 force constants in VASP, 4 runs (98 to 103 atoms): 1,537 to 5,558 s each on 16 vCPUs (AMD EPYC, Intel Xeon).", "r²SCAN+rVV10 elastic constants in VASP, 6 runs (98 to 103 atoms): 2,022 to 9,429 s each on 16 vCPUs (AMD EPYC, Intel Xeon).", "HSE06 levels in VASP, 4 runs (98 to 103 atoms): 227 to 449 s each on 16 vCPUs (AMD EPYC, Intel Xeon).", "r²SCAN optical spectrum in VASP, 4 runs (98 to 103 atoms): 1,196 to 2,304 s each on 16 vCPUs (AMD EPYC, Intel Xeon)."]}